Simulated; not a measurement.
{"formula": "Co2AlSi2", "space_group": "P-3m1", "property": "core-level shift in X-ray photoemission", "of": {"line": "Al 2p", "reference": "aluminium, in space group 225"}, "method": {"name": "r²SCAN without spin–orbit coupling, with a core electron lifted to the Fermi level on one atom in a supercell of 40 atoms, and the valence electrons relaxed (ΔSCF). Our own script subtracts the reference crystal's result", "program": "VASP 6.6.1", "known_error": "In our tests on 43 lines of metals it missed the measured shifts by 0.3 eV on average, and Pd's and Pt's in intermetallics were about 0.6 too high."}, "notes": ["A positive shift is a higher binding energy than the reference's. The initial-state part is from the level's depth in the ground state, and the screening part is positive where the hole is screened less well than in the reference. Satellites, vibrations and surfaces are left out.", "The level's depth is from the crystal's own cell, and the screening part from two runs of the supercell with the same settings, with the hole and without. There the hole's atom is a species of its own, and the others may have softer PAW files.", "The reference was calculated at its measured structure.", "The remaining notes are on the crystal's structure and ground state.", "A real form can lie above another if it is made at high pressure or temperature. DFT can also misrank two forms, as r²SCAN puts rutile above anatase, and hcp Co above bcc.", "r²SCAN puts the magnetic metals Cr, Fe and Co too low in energy beside many of their compounds, so one that has been made can seem unstable, most of all where that element is among its competing phases."], "values": {"binding_energy_from_the_fermi_level_eV": 72.07, "binding_energy_shift_eV": -0.63, "initial_state_part_eV": -1.03, "screening_part_eV": 0.4, "counted_from": "the Fermi level", "reference_counted_from": "the Fermi level"}, "structure": {"cell": {"a": 3.894, "c": 4.583}, "sites": [["Co", "2d", "1/3", "2/3", 0.1618], ["Al", "1a", 0, 0, 0], ["Si", "2d", "1/3", "2/3", 0.6519]], "relaxed_in": "r²SCAN", "starting_structure": "a calculated one from the Materials Project"}, "ground_state": {"method": "r²SCAN", "program": "our DFT code", "energy_above_hull_meV_per_atom": 31, "magnetic_order": "none"}, "notes_on_the_results": {"notes": ["The remaining notes are on the crystal's structure and ground state.", "The crystal lies 31 meV per atom above another structure of this formula, one from our own calculations in space group P3m1."]}, "run_times": {"this_property": ["VASP, r²SCAN ground state with its core levels, 2 runs: 12 s (1 atom, 23×23×23 k-mesh) and 46 s (5 atoms, 1,859 k-points) on 16 vCPUs.", "VASP, r²SCAN ΔSCF core-level binding energy from a ground state and a core-hole run, 2 runs (4×4×4 k-mesh): 77 s (27 atoms) and 3.5 min (40 atoms) on 16 vCPUs (AMD EPYC).", "Together these used 92 vCPU-minutes.", "Its runs, timed or not, include those on its reference."]}}